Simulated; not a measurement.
{"formula": "K2NpSnBr8", "space_group": "P2/m", "property": "magnetic ordering temperature, exchange couplings and magnons", "method": {"name": "r²SCAN+U (U = 1 eV on Np) fit to collinear orders' energies, with a classical Monte Carlo", "program": "The DFT code and UppASD 6.0.2", "known_error": "Our tests had too few crystals with such spins to give its error."}, "notes": ["These values belong to the calculated collinear order, which may well not be the real one, and another order would have others.", "The couplings are from the energies of collinear orders, with the relaxed crystal held. 12 runs were made, in cells of up to 24 atoms. The k-meshes have 24 to 27 points.", "The Curie–Weiss temperature is much rougher than an ordering temperature, and can have the wrong sign where couplings compete.", "With the same couplings, quantum spins S would have mean-field and Curie–Weiss temperatures (S + 1)/S times as large as these classical ones.", "With a U the couplings and magnons may still be too strong. Classical spins order too low, which can hide that in the temperature.", "The remaining notes are on the crystal's structure and ground state.", "The ground state's moments on neptunium are the spins alone, without the orbital moments that spin–orbit coupling brings. The real moments on neptunium, and their order, may be quite different, or they may vanish.", "r²SCAN+U can choose the wrong magnetic order, or give one to a crystal that really has none."], "caution": "Some of these results are doubtful; see the notes after them.", "structure": {"cell": {"a": 6.833, "b": 9.016, "c": 7.565, "beta": 91.71}, "sites": [["K", "2i", 0, 0.2539, 0], ["Np", "1g", 0.5, 0, 0.5], ["Sn", "1h", 0.5, 0.5, 0.5], ["Br", "2m", 0.2809, 0, 0.188], ["Br", "2n", 0.2634, 0.5, 0.184], ["Br", "4o", 0.2687, 0.2284, 0.6306]], "relaxed_in": "r²SCAN+U (U = 1 eV on Np)", "starting_structure": "a calculated one from the Alexandria database"}, "values": {"curie_temperature_K": null}, "ground_state": {"method": "r²SCAN+U", "program": "dft", "energy_above_hull_meV_per_atom": 94, "magnetic_order": "ferromagnetic", "kind_of_order_is_decided_in_this_method": false}, "notes_on_the_results": {"notes": ["The fit is too poor for any of the figures below to be given as a value. Such a misfit comes from couplings of more than two spins, from orbitals that are filled differently in different orders, or from longer couplings than could be fitted.", "They are fitted to E = −Σ J e·e over pairs of unit vectors, so a positive J favours parallel spins. There are 3 couplings, out to 9.0 Å, which take in those of longer bonds. Of the couplings, 1 is too small to tell from none, and taken as none. The fit misses the energies by 0.02 meV per spin, where those energies span 0.12 meV per spin. The spins are Np 3.0 μB, by the orders' net moments. Spin–orbit coupling is left out, and the functional describes the f moments of Np badly, so what follows may be far from the truth.", "The chief couplings in meV, each with the first atom's number of such neighbours: Np–Np −0.03 (2 at 6.83 Å), −0.02 (2 at 7.56 Å).", "All of one atom's couplings add up to: Np −0.11 meV.", "Cooled in UppASD, the model ends in a spiral or canted state, 0.11 meV per spin below this order. In that state the Np–Np pairs at 6.83 Å that are parallel in this order have a mean cosine of −1.00, and the Np–Np pairs at 7.56 Å that are parallel in this order have a mean cosine of −1.00.", "In a classical Monte Carlo (UppASD) the cooled state orders at 0.17 K, against 0.41 K in mean field. That state isn't the collinear order that was calculated. In one direction its order has next to no stiffness, since its layers or chains are hardly coupled or since couplings cancel, and a lone layer or chain of such spins never quite orders. So the Monte Carlo's figure is only an estimate: the temperature at which the order spreads across the finite sample that was simulated, or across one of its layers. Whether and where the real crystal orders would depend on its anisotropy and on quantum fluctuations, which are left out. The Curie–Weiss temperature is −0.41 K for these classical spins.", "The remaining notes are on the crystal's structure and ground state.", "The magnetic order is undecided, since the lowest states are too close to rank with confidence."]}, "run_times": {"this_property": ["r²SCAN+U single point, 12 runs (24 atoms, spin-polarised): from 44 s (24 k-points) to 2.2 min (3×3×3 k-mesh) on 16 vCPUs (Intel Xeon), summing to 16 min.", "UppASD, classical Heisenberg Monte Carlo temperature scan with the model's ground state (1 spin and 2 couplings per cell, supercells of some thousands of spins): 75 s on 16 vCPUs (AMD EPYC).", "Together these used 4.7 vCPU-hours."]}}